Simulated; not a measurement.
{"formula": "Ag2GaAlO4", "space_group": "I-4", "property": "phonon spectrum", "method": {"name": "harmonic phonons by finite displacements in r²SCAN", "program": "The DFT code for the forces and phonopy 4.13 for the interpolation, with our own scripts for the force constants and sums", "known_error": "In our tests of r²SCAN on insulators without moments, the highest optical frequency at Γ, without any longitudinal shift, was typically 1.3% from the measured one (91 crystals) and the entropy at 298 K 1.2% (62), with nine in ten within about 6 and 4%, but one soft polar mode was 30% too low."}, "notes": ["The force constants are from frozen waves at 4 distinct wavevectors, on a superlattice that is at least 10 Å across.", "The LO–TO splitting is from Born charges and ε∞ found by perturbation theory with r²SCAN.", "The optical frequencies at Γ are without the shift of the longitudinal modes.", "The sums over the modes are given whether or not the crystal survives to each temperature, and leave out anharmonicity and thermal expansion.", "An instability between the calculated wavevectors could be missed, as could a weak one to a uniform strain.", "The Debye temperature is that of a Debye spectrum with the same mean frequency, and can lie far from the usual one, which rests on the sound waves.", "The dispersion's lines are in the reciprocal axes of the conventional cell, and run from Γ up to the wave that doubles the primitive cell. A point with * is interpolated, which is least sure for the lowest branches, and can make a real mode imaginary. At ζ = 0 the longitudinal modes have their shift for that direction.", "Wavevectors q are in the reciprocal axes of the conventional cell.", "The remaining notes are on the crystal's structure and ground state.", "r²SCAN puts Cu's and Ag's filled d levels too high, so such a compound's gap is typically 0.8 to 1.5 eV too narrow, and can close."], "structure": {"cell": {"a": 5.042, "c": 8.234}, "sites": [["Ag", "2a", 0, 0, 0], ["Ag", "2c", 0, 0.5, 0.25], ["Ga", "2b", 0, 0, 0.5], ["Al", "2d", 0, 0.5, 0.75], ["O", "8g", 0.1529, 0.2563, 0.6285]], "relaxed_in": "r²SCAN", "starting_structure": "a calculated one from the Alexandria database"}, "values": {"has_imaginary_modes": false, "highest_frequency_cm-1": 834, "optical_frequencies_at_gamma_cm-1": [54, 57, 57, 66, 136, 136, 234, 234, 280, 309, 309, 330, 373, 449, 507, 523, 523, 762, 771, 771, 786], "highest_longitudinal_frequency_at_gamma_cm-1": 826, "frequencies_at_zone_boundary_cm-1": {"q = (1/2, 0, 1/2)": [30, 44, 65, 69, 80, 86, 114, 128, 187, 205, 246, 258, 289, 318, 331, 381, 435, 510, 525, 574, 764, 771, 780, 827], "q = (1/2, 1/2, 0)": [41, 46, 57, 59, 65, 69, 140, 140, 190, 217, 247, 247, 273, 302, 339, 389, 426, 509, 532, 564, 765, 766, 777, 828], "q = (0, 0, 1)": [50, 50, 53, 54, 74, 74, 146, 146, 193, 234, 234, 267, 300, 300, 333, 364, 464, 517, 535, 535, 771, 771, 779, 834]}, "dispersion_cm-1": {"(ζ, 0, 0)": {"ζ = 0": [0, 0, 0, 54, 57, 57, 66, 136, 145, 234, 245, 280, 309, 330, 334, 373, 449, 507, 523, 576, 762, 771, 786, 826], "ζ = 1/4*": [26, 35, 46, 58, 67, 82, 95, 134, 142, 221, 239, 269, 309, 326, 333, 377, 442, 508, 522, 578, 763, 771, 785, 825], "ζ = 1/2*": [39, 48, 63, 69, 82, 88, 127, 136, 168, 202, 232, 255, 307, 319, 327, 379, 437, 507, 523, 579, 765, 771, 781, 825], "ζ = 3/4*": [47, 53, 62, 64, 72, 80, 133, 152, 185, 222, 232, 263, 298, 305, 333, 373, 449, 507, 531, 562, 768, 772, 778, 829], "ζ = 1": [50, 50, 53, 54, 74, 74, 146, 146, 193, 234, 234, 267, 300, 300, 333, 364, 464, 517, 535, 535, 771, 771, 779, 834]}, "(ζ, ζ, 0)": {"ζ = 0": [0, 0, 0, 54, 57, 57, 66, 136, 145, 234, 245, 280, 309, 330, 334, 373, 449, 507, 523, 576, 762, 771, 786, 826], "ζ = 1/8*": [21, 22, 50, 52, 61, 69, 85, 137, 140, 231, 240, 274, 300, 328, 337, 377, 445, 508, 523, 576, 762, 771, 786, 826], "ζ = 1/4*": [32, 37, 50, 56, 81, 89, 116, 138, 144, 229, 231, 265, 281, 323, 340, 385, 436, 510, 523, 574, 763, 769, 783, 826], "ζ = 3/8*": [38, 46, 54, 60, 72, 78, 136, 138, 173, 225, 236, 256, 270, 311, 340, 389, 428, 510, 528, 568, 764, 767, 779, 827], "ζ = 1/2": [41, 46, 57, 59, 65, 69, 140, 140, 190, 217, 247, 247, 273, 302, 339, 389, 426, 509, 532, 564, 765, 766, 777, 828]}, "(0, 0, ζ)": {"ζ = 0": [0, 0, 0, 54, 57, 57, 86, 136, 136, 234, 234, 309, 309, 330, 332, 405, 449, 507, 523, 523, 771, 771, 786, 823], "ζ = 1/4*": [16, 16, 43, 54, 60, 60, 96, 137, 137, 233, 233, 308, 308, 320, 334, 398, 453, 509, 525, 525, 771, 771, 785, 825], "ζ = 1/2*": [32, 32, 54, 56, 67, 67, 133, 141, 141, 233, 233, 303, 305, 305, 334, 383, 459, 512, 529, 529, 771, 771, 782, 829], "ζ = 3/4*": [45, 45, 53, 56, 72, 72, 145, 145, 173, 233, 233, 280, 302, 302, 333, 370, 463, 516, 533, 533, 771, 771, 780, 833], "ζ = 1": [50, 50, 53, 54, 74, 74, 146, 146, 193, 234, 234, 267, 300, 300, 333, 364, 464, 517, 535, 535, 771, 771, 779, 834]}}, "density_of_states": {"bin_width_cm-1": 50, "percent_of_modes": [8, 17, 9, 4, 8, 8, 9, 4, 4, 0, 9, 4, 0, 0, 0, 12, 4]}, "mean_frequency_cm-1": 334, "mean_frequency_by_element_cm-1": {"Ag": 73, "Ga": 246, "Al": 465, "O": 453}, "debye_temperature_of_the_mean_frequency_K": 640, "widest_gap_cm-1": 181, "branch_groups": [{"branches": 15, "range_cm-1": [0, 346], "kinetic_energy_percent": {"Ag": 40, "O": 36, "Ga": 16}}, {"branches": 1, "range_cm-1": [364, 405], "kinetic_energy_percent": {"O": 71, "Al": 26}}, {"branches": 1, "range_cm-1": [425, 464], "kinetic_energy_percent": {"O": 88, "Ga": 11}}, {"branches": 3, "range_cm-1": [500, 581], "kinetic_energy_percent": {"O": 62, "Al": 27, "Ga": 12}}, {"branches": 3, "range_cm-1": [762, 786], "kinetic_energy_percent": {"O": 80, "Al": 17}}, {"branches": 1, "range_cm-1": [823, 834], "kinetic_energy_percent": {"O": 76, "Al": 23}}], "zero_point_energy_meV_per_atom": 62.1, "vibrational_free_energy_meV_per_atom": {"50 K": 61, "100 K": 58, "200 K": 43, "298 K": 20, "600 K": -87, "1000 K": -284}, "vibrational_entropy_J_per_K_mol_atoms": {"50 K": 4.2, "100 K": 9.8, "200 K": 18.9, "298 K": 26.0, "600 K": 41.0, "1000 K": 53.1}, "isochoric_heat_capacity_J_per_K_mol_atoms": {"50 K": 6.0, "100 K": 10.3, "200 K": 16.1, "298 K": 19.3, "600 K": 23.1, "1000 K": 24.2}, "isochoric_specific_heat_at_298_K_J_per_g_K": 0.411, "mean_on_site_force_constant_N_per_m": {"Ag": 48, "Ga": 368, "Al": 425, "O": 244}, "rms_displacement_along_one_axis_at_298_K_Å": {"Ag": 0.149, "Ga": 0.089, "Al": 0.087, "O": 0.106}, "rms_displacement_along_one_axis_at_0_K_Å": {"Ag": 0.051, "Ga": 0.039, "Al": 0.045, "O": 0.059}, "rms_displacement_by_axis_at_298_K_Å": {"Ag": {"c": 0.186, "perpendicular to c": 0.126}, "Ga": {"c": 0.094, "perpendicular to c": 0.087}, "Al": {"c": 0.091, "perpendicular to c": 0.085}, "O": {"c": 0.114, "perpendicular to c": 0.101}}}, "ground_state": {"method": "r²SCAN", "program": "dft", "energy_above_hull_meV_per_atom": 90, "magnetic_order": "none"}, "notes_on_the_results": {"notes": ["The zone's boundary is listed only where a wave doubles the cell. The softest mode there has 77% of its kinetic energy on Ag, and moves the atoms mostly along c. Ag moves furthest."]}, "run_times": {"this_property": ["r²SCAN single point (8 atoms, 8×8×8 k-mesh): 15 s on 4 vCPUs (AMD EPYC).", "r²SCAN single point, 58 runs: from 7 s (8 atoms, 8×8×8 k-mesh) to 30 s (16 atoms, 256 k-points) on 16 vCPUs, summing to 20 min.", "r²SCAN DFPT permittivity and Born charges with their ground state (8 atoms, 6×6×6 k-mesh, further k-points of its own for the field's response): 38 s on 16 vCPUs (AMD EPYC).", "phonopy, phonon spectrum and thermal properties from given force constants (8 atoms): 2 s on 4 vCPUs (Intel Xeon).", "phonopy, phonon density of states from given force constants (8 atoms): 2 s on 4 vCPUs (Intel Xeon).", "phonopy, phonon dispersion from given force constants (8 atoms): 1 s on 4 vCPUs (Intel Xeon).", "Together these used 5.4 vCPU-hours."]}}